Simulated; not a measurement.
{"formula": "Y3Sc2Al3O12", "space_group": "Ia-3d", "property": "the gap, split-off energies, and Rashba and valley splittings of an insulator", "method": {"name": "a study of the band edges with spin–orbit coupling, starting from the crystal as relaxed in r²SCAN", "program": "dft", "settings": {"functional": "r2SCAN"}, "run_in": "r²SCAN with spin–orbit coupling", "as_run": ["The DFT code calculated the crystal again in r²SCAN with spin–orbit coupling, self-consistently and with no atom moved."], "in_general": "The DFT code finds the band edges self-consistently with spin–orbit coupling, on the ground state's structure. A Rashba or other linear coefficient is half the slope at which the spins' branches part, from where time reversal joins them. In r²SCAN, split-off energies lie typically 5% under the measurements in Carrier and Wei (arXiv:cond-mat/0403409). One giant Rashba splitting matches Sakano's photoemission (arXiv:1205.3005). The gaps are too narrow. The DFT code gives the levels and spins. Our own scripts take their differences and slopes, and take the crystal field out of a split-off energy by Hopfield's model."}, "notes": ["The DFT code calculated the crystal again in r²SCAN with spin–orbit coupling, self-consistently and with no atom moved.", "The crystal has an inversion, which with time reversal keeps every level twofold, so no band's spins are split."], "values": {"band_gap_with_spin–orbit_coupling_in_r²SCAN_in_eV": 4.96, "split-off_energy_of_the_valence_edge_in_r²SCAN_in_eV": null, "spin_splitting_at_the_valence_edge_in_r²SCAN_in_meV": 0, "linear_coefficient_of_the_valence_edge's_spin_splitting_in_r²SCAN_in_eV_Å": 0, "share_of_Rashba's_pattern_in_the_valence_edge's_spins_in_r²SCAN_in_%": 0, "share_of_the_valence_edge's_spins_on_one_axis_in_r²SCAN_in_%": null, "overall_share_of_the_valence_edge's_spins_on_one_axis_in_r²SCAN_in_%": null, "split-off_energy_of_the_conduction_edge_in_r²SCAN_in_eV": null, "spin_splitting_at_the_conduction_edge_in_r²SCAN_in_meV": 0, "linear_coefficient_of_the_conduction_edge's_spin_splitting_in_r²SCAN_in_eV_Å": 0, "share_of_Rashba's_pattern_in_the_conduction_edge's_spins_in_r²SCAN_in_%": 0, "share_of_the_conduction_edge's_spins_on_one_axis_in_r²SCAN_in_%": null, "overall_share_of_the_conduction_edge's_spins_on_one_axis_in_r²SCAN_in_%": null, "valley_splitting_of_the_valence_edge_in_r²SCAN_in_meV": 0}, "structure": {"cell": {"a": 12.333}, "sites": [["Y", "24c", 0.125, 0, 0.25], ["Sc", "16a", 0, 0, 0], ["Al", "24d", 0.375, 0, 0.25], ["O", "96h", 0.0315, 0.0568, 0.6568]], "relaxed_in": "r²SCAN", "starting_structure": "a calculated one from the Materials Project"}, "notes_on_the_results": {"notes": ["Band gap with the coupling: 4.96 eV, direct, at Γ, against 4.96 eV without it.", "Without the coupling, neither edge is a threefold level that lies clear of the other bands, so no split-off energy is given."]}, "run_times": {"this_calculation": ["r²SCAN+SOC single point with band energies (80 atoms, 3×3×3 k-mesh, with a search for the band edges over many further k-points): 58 s on 16 vCPUs (AMD EPYC)."]}}